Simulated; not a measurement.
{"formula": "Ni5Pt2Sb", "space_group": "Fmmm", "property": "magnetocrystalline anisotropy and orbital moments", "method": {"name": "r²SCAN with spin–orbit coupling, in the projected form, by second variation, summed by tetrahedra, without the spins' canting", "program": "dft", "known_error": "On 20 ferromagnetic metals in our tests, given their measured structures and orders, it had the measured easy direction for 16 and the anisotropy constant within a factor of two for 10, but another order can reverse its sign. r²SCAN has no unique form for spins that can tilt. On 60 random magnets with small cells, in the DFT code but with smearing, older PAW data and coarser k-meshes, the spin–orbit part in its multicollinear form, which we trust less, differed from the projected form's by a median of 21%, and had the other sign for 6."}, "notes": ["The anisotropy field is 2K/M, the magnetic hardness is √(K/μ₀M²), and the bound on the energy product is for a coercivity as large as that field.", "With so heavy an element, second variation can be a third off a self-consistent result.", "The anisotropy is for 0 K, and includes the dipolar energy. We haven't tested the orbital moments against measurements.", "An element's sites are numbered as they come in the structure.", "The remaining notes are on the crystal's structure and ground state.", "r²SCAN can give a metal moments that are too large, or that the real one lacks, and can choose the wrong order."], "caution": "The crystal's structure or ground state is in some doubt; see the notes after the results.", "structure": {"cell": {"a": 5.296, "b": 7.236, "c": 10.776}, "sites": [["Ni", "4a", 0, 0, 0], ["Ni", "16j", 0.25, 0.25, 0.1219], ["Pt", "8i", 0, 0, 0.2415], ["Sb", "4b", 0, 0, 0.5]], "relaxed_in": "r²SCAN", "starting_structure": "a calculated one from the Alexandria database"}, "values": {"anisotropy_constant_MJ_per_m3": 7.84, "anisotropy_energy_meV_per_magnetic_atom": 1.0, "easy_axis": "a", "hard_axis": "b", "direction_is_clear_of_the_k_point_error": true, "anisotropy_field_T": 58, "magnetic_hardness_parameter": 9.3, "bound_on_the_energy_product_kJ_per_m3": 23, "spin_magnetisation_T": 0.34, "orbital_moments_μB": {"spins along a": {"Ni1": 0.003, "Ni2": 0.013, "Pt": 0.083}, "spins along c": {"Ni1": 0.045, "Ni2": 0.019, "Pt": 0.067}}}, "ground_state": {"method": "r²SCAN", "program": "dft", "energy_above_hull_meV_per_atom": 79, "magnetic_order": "ferromagnetic", "kind_of_order_is_decided_in_this_method": false}, "notes_on_the_results": {"notes": ["Spin–orbit coupling is added to the collinear state by second variation. In r²SCAN the spin moments within atomic spheres are Ni1 0.59, Ni2 0.57, Pt 0.19 μB.", "The easiest direction is a. Spins along c cost 1.01 meV per magnetic atom more, and along b, the hardest, 1.19. The barrier between the first two is K = 7.84 MJ/m³, to within about 0.97 from the k-points and how they are summed.", "In meV per magnetic atom, the energy along c less that along a is made of +0.76 from spin–orbit coupling in second variation with smearing, +0.25 from removing the smearing and +0.00 from the dipolar fields between the atoms (without a sample's shape). Half the change in each element's spin–orbit energy is Ni −0.15, Pt +0.90, Sb −0.04. That splits what two elements cause together equally between them, and would add up to the first part if second order were exact.", "Orbital moments are means over a site's atoms, projected on orthogonalised (Löwdin) atomic orbitals, in second variation, and positive where parallel to the atom's spin.", "The dipolar part is summed over the spin density of the run without spin–orbit coupling. It leaves out each atom's field on itself, taking an atom to be all the points that lie nearest to it.", "In its projected form, r²SCAN sees the spin density only along the direction that is being tested, so a tilt of the spins away from that direction has no exchange field. Symmetry lets the spins cant when they lie along some of these directions. The projected form leaves out the energy of that canting, which can exceed the whole anisotropy, and reverse its sign.", "The finest k-mesh has 13,500 points. The directions' energies are summed on it by tetrahedra, which have no smearing but converge more slowly with the k-mesh. The density, the spin and orbital moments and the elements' shares have a Gaussian smearing of 0.1 eV. The PAW data and the cutoff, of 627 eV, are the defaults of the DFT code.", "The remaining notes are on the crystal's structure and ground state.", "The magnetic order is undecided, since the lowest states are too close to rank with confidence."]}, "run_times": {"this_property": ["r²SCAN single point (8 atoms, 500 k-points, spin-polarised): 40 s on 4 vCPUs (Intel Xeon).", "NumPy and SciPy, dipolar sum over the spin density: 4 s on 4 vCPUs (Intel Xeon).", "r²SCAN single point with force-theorem magnetic anisotropy, continued from the converged state, 2 runs (8 atoms, 500 k-points, spin-polarised): 5.3 min (4,000-point k-mesh for the non-self-consistent bands) and 14 min (13,500-point k-mesh for the non-self-consistent bands) on 4 vCPUs (Intel Xeon).", "Together these used 80 vCPU-minutes."]}}